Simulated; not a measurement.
{"formula": "Co2AlSi", "space_group": "P4/mmm", "property": "Bader charges", "method": {"name": "r²SCAN, with Bader's analysis of the density", "program": "our DFT code", "known_error": "In our tests on over 100 crystals, our DFT code's and VASP's mean charges of an element differed by 0.01 e in the median, and by about 0.3 e at most, in perchlorates, where our DFT code's match a calculation with all the electrons."}, "notes": ["A Bader charge is not an oxidation state: in a salt it's usually smaller, and in an alloy it also counts how the atoms share the space.", "Our own script averages the atoms' charges, and gives any maximum of the density on a bond between two like atoms of a non-metal or metalloid to those atoms.", "Electrons between the atoms, as in an electride, count as an atom's unless the density has a maximum there.", "The remaining notes are on the crystal's structure and ground state.", "r²SCAN puts the magnetic metals Cr, Fe and Co too low in energy beside many of their compounds, so one that has been made can seem unstable, most of all where that element is among its competing phases.", "r²SCAN can give a metal moments that are too large, or that the real one lacks, and can choose the wrong order."], "structure": {"cell": {"a": 3.93, "c": 2.801}, "sites": [["Co", "2e", 0, 0.5, 0.5], ["Al", "1a", 0, 0, 0], ["Si", "1c", 0.5, 0.5, 0]], "relaxed_in": "r²SCAN", "starting_structure": "a calculated one from the Alexandria database"}, "values": {"mean_charges_e": {"Co": -1.16, "Al": 2.2, "Si": 0.12}, "mean_basin_volumes_Å3": {"Co": 13.7, "Al": 4.2, "Si": 11.7}}, "ground_state": {"method": "r²SCAN", "program": "our DFT code", "energy_above_hull_meV_per_atom": 9, "magnetic_order": "ferromagnetic"}, "notes_on_the_results": {"notes": ["The remaining notes are on the crystal's structure and ground state.", "The crystal lies 9 meV per atom above another structure of this formula, one built by analogy with a form of Fe₂AlSi, in space group Fm-3m."]}, "run_times": {"this_property": ["Our DFT code, r²SCAN single point with Bader charges (4 atoms, 4,608 k-points, spin-polarised): 72 s on 4 vCPUs (AMD EPYC)."]}}